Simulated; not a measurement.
{"formula": "Sc2TiPd5", "space_group": "Pbam", "property": "relaxed structure and formation energy", "method": {"name": "r²SCAN", "program": "dft", "known_error": "On alloys and other crystals with few anions or none in our tests, it missed measured formation enthalpies by 0.05 eV per atom and volumes by 1.5% on average. Its competing phases and elements may have used any of our builds. Put on one zero, their energies agreed within 0.13 meV per atom in nine of ten, but about one magnetic run in fifty ended in another state."}, "notes": ["A learned potential took the relaxation's first steps, and DFT finished it. No distortion of lower symmetry was looked for, except any that an order of spins or orbitals brings, so the crystal may be unstable against one.", "The hull is built from a list of measured and predicted phases of these elements, in the same method. Most of those were relaxed by a learned potential and then loosely by DFT, which in a few left the potential's cell as it was.", "In our tests the cohesive energies of 22 transition metals missed by 0.4 eV per atom on average, and a compound carries its elements' errors in proportion.", "The states at the Fermi level are averaged over about 0.1 eV.", "A label such as Pd1 counts that element's sites, in the structure's order.", "The formation energy is relative to hcp Sc (ferromagnetic in r²SCAN, unlike the real metal; the moments lower that metal by about 40 meV per Sc atom), ω-Ti (lower in r²SCAN than its usual form) and fcc Pd (ferromagnetic in r²SCAN, unlike the real metal; the moments lower that metal by about 10 meV per Pd atom).", "Our list of phases has no other structure of this formula, so none was compared.", "This is the lowest state found from ten collinear starts."], "structure": {"cell": {"a": 5.558, "b": 10.914, "c": 4.281}, "sites": [["Sc", "4g", 0.1641, 0.3558, 0], ["Ti", "2b", 0, 0, 0.5], ["Pd", "2d", 0, 0.5, 0.5], ["Pd", "4g", 0.1733, 0.1031, 0], ["Pd", "4h", 0.094, 0.7557, 0.5]], "relaxed_in": "r²SCAN", "before_relaxation": {"source": "a guess, made by putting other elements into another crystal's structure, and relaxing or resizing it with learned potentials", "space_group": "Pbam", "cell": {"a": 5.564, "b": 10.947, "c": 4.285}, "sites": [["Sc", "4g", 0.1623, 0.3556, 0], ["Ti", "2b", 0, 0, 0.5], ["Pd", "2d", 0, 0.5, 0.5], ["Pd", "4g", 0.1735, 0.102, 0], ["Pd", "4h", 0.089, 0.7595, 0.5]]}}, "values": {"formation_energy_eV_per_atom": -0.814, "energy_above_hull_meV_per_atom": 7, "cohesive_energy_eV_per_atom": 4.97, "band_gap_eV": 0.0, "states_at_fermi_level_per_eV_per_atom": 0.65, "unenhanced_sommerfeld_coefficient_mJ_per_K2_per_mol_of_atoms": 1.54, "density_g_per_cm3": 8.57, "volume_Å3_per_atom": 16.23, "magnetic_order": "none", "dimensions_of_bonding": 3, "is_polar": false, "nearest_neighbours_Å": {"Ti–Pd": 2.6, "Sc–Pd": 2.75}, "neighbours": {"Sc": "10 Pd at 2.75 to 2.87 Å and 2 Ti at 3.25 Å", "Ti": "8 Pd (4 at 2.60, 2 at 2.72 and 2 at 2.78 Å) and 4 Sc at 3.25 Å", "Pd1": "2 Ti at 2.78 Å, 4 Sc at 2.81 Å and 6 Pd (2 at 2.84 and 4 at 3.02 Å) [cuboctahedron]", "Pd2": "2 Ti at 2.60 Å, 4 Sc (2 at 2.76, 1 at 2.85 and 1 at 2.87 Å) and 7 Pd at 2.96 to 3.03 Å", "Pd3": "1 Ti at 2.72 Å, 4 Sc (2 at 2.75 and 2 at 2.85 Å) and 7 Pd at 2.78 to 3.03 Å [cuboctahedron]"}, "shortest_distances_of_other_pairs_Å": {"Sc–Sc": 3.61}, "lowest_mixture_of_other_formulas": [{"formula": "Sc3Pd5", "space_group": "Cmcm", "share_of_atoms": 0.667, "formation_energy_eV_per_atom": -0.917, "structure_is_from": "OQMD"}, {"formula": "Ti3Pd5", "space_group": "P4/mmm", "share_of_atoms": 0.333, "formation_energy_eV_per_atom": -0.63, "structure_is_from": "the Materials Project"}], "energy_above_that_mixture_meV_per_atom": 7}, "notes_on_the_results": {"notes": ["The relaxed crystal is itself among the listed phases, one built by analogy with a form of Sc₂Pd₅Al."]}, "run_times": {"relaxation_and_ground_state": ["The learned potential PET-MAD, first guess at the structure, which DFT may not use (16 atoms): 16 s on 4 vCPUs (Intel Xeon).", "r²SCAN single point, 4 runs (16 atoms): from 22 s (144 k-points, light settings) to 34 s (40 k-points, spin-polarised) on 4 vCPUs (AMD EPYC), summing to 1.8 min.", "r²SCAN single point, 13 runs: from 9 s (16 atoms, 378 k-points) to 2.7 min (32 atoms, 180 k-points, spin-polarised) on 16 vCPUs, summing to 8.8 min.", "r²SCAN relaxation (16 atoms, 168 k-points, 5 steps): 17 s on 16 vCPUs (AMD EPYC).", "r²SCAN single point with band energies (16 atoms, 180 k-points, bands at 177 k-points): 43 s on 16 vCPUs (Intel Xeon).", "Together these used 2.7 vCPU-hours."]}}